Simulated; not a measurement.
{"formula": "Ca2CoPtO6", "space_group": "P-1", "property": "electric field gradients and quadrupole couplings", "method": {"name": "r²SCAN+U (U = 2.3 eV on Co)", "program": "dft", "known_error": "In our tests on 74 crystals, none a known magnet or with a U, 83 quadrupole couplings lay typically 10% from the measured ones, but small ones can be far off, and in four salts with nearly degenerate d orbitals Fe's Mössbauer splittings were mostly 1.6 to 3 times too large."}, "notes": ["The gradients are for atoms at rest. Vzz is the tensor's principal value of largest size. A coupling is the size of eQVzz/h, for the isotope's tabulated quadrupole moment Q (Stone, IAEA, INDC(NDS)-0833, 2021). A site's number counts its element's sites in the structure's order.", "Spin–orbit coupling is left out, which can move the gradients at and beside Pt. In our tests it moved some heavy elements' by next to nothing, and Bi's in Bi₂Se₃ by over half.", "The remaining notes are on the crystal's structure and ground state.", "A non-collinear magnetic order, of which none was calculated, may be lower.", "r²SCAN+U can choose the wrong magnetic order, or give one to a crystal that really has none."], "caution": "Some of these results are doubtful; see the notes after them.", "values": {"sites": {"Ca": {"Vzz_1e21_V_per_m2": -3.04, "asymmetry": 0.39, "isotope": "43Ca", "quadrupole_coupling_size_MHz": 3.0, "highest_NQR_line_MHz": 0.633}, "Co": {"Vzz_1e21_V_per_m2": 15.5, "asymmetry": 0.04, "Vzz_axis": "towards a neighbouring O", "isotope": "59Co", "quadrupole_coupling_size_MHz": 157, "highest_NQR_line_MHz": 33.6}, "Pt": {"Vzz_1e21_V_per_m2": null}, "O1": {"Vzz_1e21_V_per_m2": 12.0, "asymmetry": 0.31, "isotope": "17O", "quadrupole_coupling_size_MHz": 7.44, "highest_NQR_line_MHz": 2.19}, "O2": {"Vzz_1e21_V_per_m2": 12.6, "asymmetry": 0.16, "isotope": "17O", "quadrupole_coupling_size_MHz": 7.79, "highest_NQR_line_MHz": 2.33}, "O3": {"Vzz_1e21_V_per_m2": 12.6, "asymmetry": 0.11, "isotope": "17O", "quadrupole_coupling_size_MHz": 7.82, "highest_NQR_line_MHz": 2.34}}}, "structure": {"cell": {"a": 5.363, "b": 5.409, "c": 5.439, "alpha": 119.42, "beta": 90.99, "gamma": 118.69}, "sites": [["Ca", "2i", 0.2664, 0.522, 0.7671], ["Co", "1a", 0, 0, 0], ["Pt", "1f", 0.5, 0, 0.5], ["O", "2i", 0.1541, 0.894, 0.6486], ["O", "2i", 0.3014, 0.0071, 0.1951], ["O", "2i", 0.3048, 0.5049, 0.1904]], "relaxed_in": "r²SCAN+U (U = 2.3 eV on Co)", "starting_structure": "a calculated one from the Alexandria database"}, "ground_state": {"method": "r²SCAN+U", "program": "dft", "energy_above_hull_meV_per_atom": 98, "magnetic_order": "antiferromagnetic", "kind_of_order_is_decided_in_this_method": false}, "notes_on_the_results": {"notes": ["In 10²¹ V/m², Vzz comes out as −6.89 (asymmetry 0.56) at Pt. That isn't given as a value, since it's what is left of large parts that cancel, on which our codes have disagreed.", "By Löwdin's projections, Co's d orbitals hold 6.89 electrons, and dxy + dx²−y² − (dxz + dyz)/2 − dz² is +0.65, with z along the axis of Vzz. These counts move charge from anions to cations, so they compare only between sites with like neighbours, and to about 0.03 electron. A positive imbalance makes Vzz more positive, but uneven p orbitals, which aren't counted, often outweigh it.", "At Ca, O1, O2 and O3, a coarser mesh of k-points may change the gradient by up to a quarter, or by 0.04 × 10²¹ V/m² where it is small.", "The gradients are those of the magnetic state, whose order, uneven filling of the orbitals or slight distortion can give a site a gradient or an asymmetry that the structure's symmetry forbids. Where it makes a site's atoms differ, the largest is given. Vzz runs from −3.04 to −2.83 at Ca. An NQR line leaves out the hyperfine field of that order, which would split it.", "The remaining notes are on the crystal's structure and ground state.", "The magnetic order is undecided, since the lowest states are too close to rank with confidence.", "In its magnetic order, a distortion shifts atoms by up to 0.02 Å, which is averaged out in the structure that is given.", "The electrons with a U may settle in several states, and this is the lowest that a search found in this cell.", "The crystal comes out as a metal with its U, which suits insulators: a U favours moments, and an order of charges or orbitals that would open a gap can be missed."]}, "run_times": {"this_property": ["r²SCAN+U single point with electric field gradients, 2 runs (20 atoms, spin-polarised): 4.5 min (450 k-points) and 8.6 min (864 k-points) on 16 vCPUs (AMD EPYC).", "r²SCAN+U single point (20 atoms, 405 k-points, spin-polarised): 5.2 min on 16 vCPUs (AMD EPYC).", "Together these used 4.9 vCPU-hours."]}}